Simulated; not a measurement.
{"series": "XPS lines: interstitial H in a stack of amorphous HfO₂ on amorphous Al₂O₃, by its depth at interface 2, amorphous HfO₂ over amorphous Al₂O₃", "what_changes": "its depth. The atom with the hole differs too, as each member says", "about": "These values are gathered from the members' own records, and the series may have further members that aren't given here. A pair of members is compared in the methods that have both. The methods disagree on it if two put it in opposite orders, each by more than any stated margin, and it's otherwise too close to tell if one is within that margin. Signs are counted likewise. A percentage is null where the mean size is within the margin. Agreement between methods doesn't show that they're right.", "quantities": [{"quantity": "the change that the defect makes in an atom's Al 2p binding energy, in eV, with the defect in charge +1", "methods_and_checks": ["XPS binding energies by ΔSCF in VASP 6.6.1, with plane waves to 420 eV and PAW potentials, in the screened hybrid HSE06, the meta-GGA r²SCAN and the GGA PBEsol, each self-consistent. A binding energy is the total energy with one core electron taken from one atom, less the ground state's, with the atoms held. The valence electrons relax about the hole. The hole is spherical and has no spin, and the other core electrons are frozen, so there are no multiplets, spin–orbit splittings, satellites or widths. The structures were relaxed beforehand in our DFT code's HSE06. The runs have the one k-point (¼, ¼, ¼). The electron leaves the cell, and the hole's periodic images are removed by this study's own solution of Komsa and Pasquarello's model, with the layers' calculated optical permittivities. That leaves a lone hole at its nearest interface, with the thick layer on each side going on for ever, and with any layer of under 8.5 Å between them as it is. No layer has free carriers. The defect has the lowest form that a search found near its site, from starts that were built by rule or proposed by learned potentials. It's named as it was built, and its bonds show what it became. Only a few of the added and near atoms have a hole. Most near ones were picked for a bond to an added atom or for the largest change of their potential in our DFT code, so they aren't typical. Each charge has the spin that a search for lower electronic states found in our DFT code, and keeps it with the hole. Of the charges that stayed at the defect, those given are up to three that HSE06 has lowest as the Fermi level crosses the gap of amorphous HfO₂, with the one at its top, and the neutral one of a bare O vacancy. None under −4 was tried, and those over +4 only for some impurities and added protons. The defect's own images are removed by that model too, with static permittivities, and its cell is lined up with the clean stack at the far atoms. Each binding energy is calculated as a difference from the same line in a gas, and put on an absolute scale by the measured Al 2p at 79.33 eV in Al(C₅H₇O₂)₃ (as given in Schaaf, Lawrence Berkeley Laboratory preprint LBL-4176, 1975, on an old scale that is probably about 0.2 eV low). A shift uses no measured value. The valence edge of amorphous HfO₂ is its bulk's, at the layer's middle in the clean stack, in each functional's own bands, and a crystal's includes spin–orbit coupling. Its distance from this cell's last filled level is our DFT code's, with r²SCAN's for PBEsol. A measurement from the Fermi level is higher by that level's height over the edge. Against measurements, this study's HSE06 values (r²SCAN's at metals) were off on average by 0.32 eV (28.4%) in 55 shifts of atoms at interfaces or defects (with the right sign in 50 of the 51 of 0.3 eV or more), 0.33 eV (12.1%) in 16 shifts between layers (with the right sign in 16 of the 16 of 0.3 eV or more) and 0.42 eV (42% of a typical shift of 1 eV) in 38 lines counted from another element's or from a metal's Fermi level. Our marks are 25% with nine right signs in ten for each of the first two groups, and 0.5 eV for the third. By those, the first misses. Without GeO₂'s values, whose miss led us to change Ge's PAW file, the first group was 0.29 eV (26.6%) off, and the first misses. 49 more measured values have no calculated one. A measured peak's assignment to a bonding is itself often inferred, and some were measured on another shell, as Ga's and Ge's 3d. As a test of the frozen core, HSE06's shifts between gas molecules were set against all-electron ΔSCF in PySCF: Al 2p was, on average over 2 shifts, 0.15 eV (12%) off. Each value is one atom's, in one small model, and atoms of one bonding differ by a few tenths of an eV in a glass. The core is frozen but for the hole."], "members": [{"member": "interstitial H, 4.9 Å into the amorphous Al₂O₃ from interface 2: Al146, 4.0 Å from the defect's centre, with bonds to five O", "HSE06": 0.73, "r²SCAN": 0.73, "PBEsol": 0.67}, {"member": "interstitial H, 1.9 Å into the amorphous Al₂O₃ from interface 2: Al143, 2.3 Å from the defect's centre, with bonds to five O", "HSE06": 0.78, "r²SCAN": 0.76, "PBEsol": 0.71}], "agreement": {"margin": 0.1, "all methods": {"on_each_member's_sign": {"agree": 2, "disagree": 0}, "on_each_pair's_order": {"agree": 0, "disagree": 0, "too_close_to_tell": 1}}, "r²SCAN against HSE06": {"on_each_member's_sign": {"agree": 2, "disagree": 0}, "on_each_pair's_order": {"agree": 0, "disagree": 0, "too_close_to_tell": 1}, "mean_difference": -0.01, "mean_absolute_difference_as_percent_of_the_mean_size": 1.3, "mean_absolute_difference_in_changes_between_members_as_percent_of_their_mean_size": null}, "PBEsol against HSE06": {"on_each_member's_sign": {"agree": 2, "disagree": 0}, "on_each_pair's_order": {"agree": 0, "disagree": 0, "too_close_to_tell": 1}, "mean_difference": -0.065, "mean_absolute_difference_as_percent_of_the_mean_size": 8.6, "mean_absolute_difference_in_changes_between_members_as_percent_of_their_mean_size": null}}}, {"quantity": "the change that the defect makes in an atom's O 1s binding energy, in eV, with the defect in charge +1", "methods_and_checks": ["XPS binding energies by ΔSCF in VASP 6.6.1, with plane waves to 420 eV and PAW potentials, in the screened hybrid HSE06, the meta-GGA r²SCAN and the GGA PBEsol, each self-consistent. A binding energy is the total energy with one core electron taken from one atom, less the ground state's, with the atoms held. The valence electrons relax about the hole. The hole is spherical and has no spin, and the other core electrons are frozen, so there are no multiplets, spin–orbit splittings, satellites or widths. The structures were relaxed beforehand in our DFT code's HSE06. The runs have the one k-point (¼, ¼, ¼). The electron leaves the cell, and the hole's periodic images are removed by this study's own solution of Komsa and Pasquarello's model, with the layers' calculated optical permittivities. That leaves a lone hole at its nearest interface, with the thick layer on each side going on for ever, and with any layer of under 8.5 Å between them as it is. No layer has free carriers. The defect has the lowest form that a search found near its site, from starts that were built by rule or proposed by learned potentials. It's named as it was built, and its bonds show what it became. Only a few of the added and near atoms have a hole. Most near ones were picked for a bond to an added atom or for the largest change of their potential in our DFT code, so they aren't typical. Each charge has the spin that a search for lower electronic states found in our DFT code, and keeps it with the hole. Of the charges that stayed at the defect, those given are up to three that HSE06 has lowest as the Fermi level crosses the gap of amorphous HfO₂, with the one at its top, and the neutral one of a bare O vacancy. None under −4 was tried, and those over +4 only for some impurities and added protons. The defect's own images are removed by that model too, with static permittivities, and its cell is lined up with the clean stack at the far atoms. Each binding energy is calculated as a difference from the same line in a gas, and put on an absolute scale by the measured O 1s at 539.9 eV in H₂O (as given in Huang, J. Chem. Theory Comput., 20, 7990, 2024). A shift uses no measured value. The valence edge of amorphous HfO₂ is its bulk's, at the layer's middle in the clean stack, in each functional's own bands, and a crystal's includes spin–orbit coupling. Its distance from this cell's last filled level is our DFT code's, with r²SCAN's for PBEsol. A measurement from the Fermi level is higher by that level's height over the edge. Against measurements, this study's HSE06 values (r²SCAN's at metals) were off on average by 0.32 eV (28.4%) in 55 shifts of atoms at interfaces or defects (with the right sign in 50 of the 51 of 0.3 eV or more), 0.33 eV (12.1%) in 16 shifts between layers (with the right sign in 16 of the 16 of 0.3 eV or more) and 0.42 eV (42% of a typical shift of 1 eV) in 38 lines counted from another element's or from a metal's Fermi level. Our marks are 25% with nine right signs in ten for each of the first two groups, and 0.5 eV for the third. By those, the first misses. Without GeO₂'s values, whose miss led us to change Ge's PAW file, the first group was 0.29 eV (26.6%) off, and the first misses. 49 more measured values have no calculated one. A measured peak's assignment to a bonding is itself often inferred, and some were measured on another shell, as Ga's and Ge's 3d. Of the shifts in the first two groups, O's 12 were 0.50 eV (32.1%) off. As a test of the frozen core, HSE06's shifts between gas molecules were set against all-electron ΔSCF in PySCF: O 1s was, on average over 15 shifts, 0.02 eV (1%) off. Each value is one atom's, in one small model, and atoms of one bonding differ by a few tenths of an eV in a glass. The core is frozen but for the hole."], "members": [{"member": "interstitial H, 4.9 Å into the amorphous Al₂O₃ from interface 2: O112, bonded to the added H, with bonds to two Al and one H", "HSE06": 1.49, "r²SCAN": 1.49, "PBEsol": 1.38}, {"member": "interstitial H, 4.9 Å into the amorphous Al₂O₃ from interface 2: O115, 3.8 Å from the defect's centre, with bonds to three Al", "HSE06": 1.5, "r²SCAN": 1.47, "PBEsol": 1.41}, {"member": "interstitial H, 1.9 Å into the amorphous Al₂O₃ from interface 2: O174, bonded to the added H, with bonds to two Al and one H", "note": "Another record of it has 2.73 in HSE06. Another record of it has 2.7 in r²SCAN. Another record of it has 2.53 in PBEsol.", "HSE06": 2.74, "r²SCAN": 2.71, "PBEsol": 2.54}, {"member": "interstitial H, 1.9 Å into the amorphous Al₂O₃ from interface 2: O202, 3.4 Å from the defect's centre, with bonds to two Al and one Hf", "HSE06": 0.19, "r²SCAN": 0.19, "PBEsol": 0.18}, {"member": "interstitial H, 0.6 Å into the amorphous HfO₂ from interface 2: O113, bonded to the added H, with bonds to one Al, one H and one Hf", "note": "With the defect in charge +1, 5 bonds beyond the defect's own atoms have formed or broken, so the changes include a rearrangement of the stack.", "HSE06": 1.97, "r²SCAN": 1.93, "PBEsol": 1.8}, {"member": "interstitial H, 0.6 Å into the amorphous HfO₂ from interface 2: O204, 3.3 Å from the defect's centre, with bonds to two Al and one Hf", "note": "With the defect in charge +1, 5 bonds beyond the defect's own atoms have formed or broken, so the changes include a rearrangement of the stack.", "HSE06": 0.16, "r²SCAN": 0.15, "PBEsol": 0.13}, {"member": "interstitial H, 0.7 Å into the amorphous HfO₂ from interface 2: O204, 3.7 Å from the defect's centre, with bonds to two Al and one Hf", "note": "With the defect in charge +1, 5 bonds beyond the defect's own atoms have formed or broken, so the changes include a rearrangement of the stack.", "HSE06": 0.09, "r²SCAN": 0.09, "PBEsol": 0.09}, {"member": "interstitial H, 0.7 Å into the amorphous HfO₂ from interface 2: O236, bonded to the added H, with bonds to two Hf, one Al and one H", "note": "With the defect in charge +1, 5 bonds beyond the defect's own atoms have formed or broken, so the changes include a rearrangement of the stack.", "HSE06": 1.54, "r²SCAN": 1.56, "PBEsol": 1.41}, {"member": "interstitial H, 1.9 Å into the amorphous HfO₂ from interface 2: O219, bonded to the added H, with bonds to two Hf and one H", "note": "With the defect in charge +1, 7 bonds beyond the defect's own atoms have formed or broken, so the changes include a rearrangement of the stack.", "HSE06": 1.69, "r²SCAN": 1.67, "PBEsol": 1.52}, {"member": "interstitial H, 1.9 Å into the amorphous HfO₂ from interface 2: O86, 3.4 Å from the defect's centre, with bonds to four Hf", "note": "With the defect in charge +1, 7 bonds beyond the defect's own atoms have formed or broken, so the changes include a rearrangement of the stack.", "HSE06": 0.39, "r²SCAN": 0.36, "PBEsol": 0.36}, {"member": "interstitial H, 4.7 Å into the amorphous HfO₂ from interface 2: O246, 1.5 Å from the defect's centre, with bonds to three Hf", "HSE06": 0.47, "r²SCAN": 0.46, "PBEsol": 0.44}, {"member": "interstitial H, 4.7 Å into the amorphous HfO₂ from interface 2: O97, bonded to the added H, with bonds to three Hf and one H", "HSE06": 1.92, "r²SCAN": 1.88, "PBEsol": 1.73}], "agreement": {"margin": 0.1, "all methods": {"on_each_member's_sign": {"agree": 11, "disagree": 0, "too_close_to_tell": 1}, "on_each_pair's_order": {"agree": 58, "disagree": 0, "too_close_to_tell": 8}}, "r²SCAN against HSE06": {"on_each_member's_sign": {"agree": 11, "disagree": 0, "too_close_to_tell": 1}, "on_each_pair's_order": {"agree": 58, "disagree": 0, "too_close_to_tell": 8}, "mean_difference": -0.0158, "mean_absolute_difference_as_percent_of_the_mean_size": 1.6, "mean_absolute_difference_in_changes_between_members_as_percent_of_their_mean_size": 2.2}, "PBEsol against HSE06": {"on_each_member's_sign": {"agree": 11, "disagree": 0, "too_close_to_tell": 1}, "on_each_pair's_order": {"agree": 58, "disagree": 0, "too_close_to_tell": 8}, "mean_difference": -0.0967, "mean_absolute_difference_as_percent_of_the_mean_size": 8.2, "mean_absolute_difference_in_changes_between_members_as_percent_of_their_mean_size": 8.7}}}, {"quantity": "the change that the defect makes in an atom's Al 2p binding energy, in eV, with the defect in charge −1", "methods_and_checks": ["XPS binding energies by ΔSCF in VASP 6.6.1, with plane waves to 420 eV and PAW potentials, in the screened hybrid HSE06, the meta-GGA r²SCAN and the GGA PBEsol, each self-consistent. A binding energy is the total energy with one core electron taken from one atom, less the ground state's, with the atoms held. The valence electrons relax about the hole. The hole is spherical and has no spin, and the other core electrons are frozen, so there are no multiplets, spin–orbit splittings, satellites or widths. The structures were relaxed beforehand in our DFT code's HSE06. The runs have the one k-point (¼, ¼, ¼). The electron leaves the cell, and the hole's periodic images are removed by this study's own solution of Komsa and Pasquarello's model, with the layers' calculated optical permittivities. That leaves a lone hole at its nearest interface, with the thick layer on each side going on for ever, and with any layer of under 8.5 Å between them as it is. No layer has free carriers. The defect has the lowest form that a search found near its site, from starts that were built by rule or proposed by learned potentials. It's named as it was built, and its bonds show what it became. Only a few of the added and near atoms have a hole. Most near ones were picked for a bond to an added atom or for the largest change of their potential in our DFT code, so they aren't typical. Each charge has the spin that a search for lower electronic states found in our DFT code, and keeps it with the hole. Of the charges that stayed at the defect, those given are up to three that HSE06 has lowest as the Fermi level crosses the gap of amorphous HfO₂, with the one at its top, and the neutral one of a bare O vacancy. None under −4 was tried, and those over +4 only for some impurities and added protons. The defect's own images are removed by that model too, with static permittivities, and its cell is lined up with the clean stack at the far atoms. Each binding energy is calculated as a difference from the same line in a gas, and put on an absolute scale by the measured Al 2p at 79.33 eV in Al(C₅H₇O₂)₃ (as given in Schaaf, Lawrence Berkeley Laboratory preprint LBL-4176, 1975, on an old scale that is probably about 0.2 eV low). A shift uses no measured value. The valence edge of amorphous HfO₂ is its bulk's, at the layer's middle in the clean stack, in each functional's own bands, and a crystal's includes spin–orbit coupling. Its distance from this cell's last filled level is our DFT code's, with r²SCAN's for PBEsol. A measurement from the Fermi level is higher by that level's height over the edge. Against measurements, this study's HSE06 values (r²SCAN's at metals) were off on average by 0.32 eV (28.4%) in 55 shifts of atoms at interfaces or defects (with the right sign in 50 of the 51 of 0.3 eV or more), 0.33 eV (12.1%) in 16 shifts between layers (with the right sign in 16 of the 16 of 0.3 eV or more) and 0.42 eV (42% of a typical shift of 1 eV) in 38 lines counted from another element's or from a metal's Fermi level. Our marks are 25% with nine right signs in ten for each of the first two groups, and 0.5 eV for the third. By those, the first misses. Without GeO₂'s values, whose miss led us to change Ge's PAW file, the first group was 0.29 eV (26.6%) off, and the first misses. 49 more measured values have no calculated one. A measured peak's assignment to a bonding is itself often inferred, and some were measured on another shell, as Ga's and Ge's 3d. As a test of the frozen core, HSE06's shifts between gas molecules were set against all-electron ΔSCF in PySCF: Al 2p was, on average over 2 shifts, 0.15 eV (12%) off. Each value is one atom's, in one small model, and atoms of one bonding differ by a few tenths of an eV in a glass. The core is frozen but for the hole."], "members": [{"member": "interstitial H, 4.7 Å into the amorphous Al₂O₃ from interface 2: Al146, bonded to the added H, with bonds to four O and one H", "HSE06": -0.31, "r²SCAN": -0.31, "PBEsol": -0.31}, {"member": "interstitial H, 2.3 Å into the amorphous HfO₂ from interface 2: Al143, 6.4 Å from the defect's centre, with bonds to five O"}]}, {"quantity": "the change that the defect makes in an atom's O 1s binding energy, in eV, with the defect in charge −1", "methods_and_checks": ["XPS binding energies by ΔSCF in VASP 6.6.1, with plane waves to 420 eV and PAW potentials, in the screened hybrid HSE06, the meta-GGA r²SCAN and the GGA PBEsol, each self-consistent. A binding energy is the total energy with one core electron taken from one atom, less the ground state's, with the atoms held. The valence electrons relax about the hole. The hole is spherical and has no spin, and the other core electrons are frozen, so there are no multiplets, spin–orbit splittings, satellites or widths. The structures were relaxed beforehand in our DFT code's HSE06. The runs have the one k-point (¼, ¼, ¼). The electron leaves the cell, and the hole's periodic images are removed by this study's own solution of Komsa and Pasquarello's model, with the layers' calculated optical permittivities. That leaves a lone hole at its nearest interface, with the thick layer on each side going on for ever, and with any layer of under 8.5 Å between them as it is. No layer has free carriers. The defect has the lowest form that a search found near its site, from starts that were built by rule or proposed by learned potentials. It's named as it was built, and its bonds show what it became. Only a few of the added and near atoms have a hole. Most near ones were picked for a bond to an added atom or for the largest change of their potential in our DFT code, so they aren't typical. Each charge has the spin that a search for lower electronic states found in our DFT code, and keeps it with the hole. Of the charges that stayed at the defect, those given are up to three that HSE06 has lowest as the Fermi level crosses the gap of amorphous HfO₂, with the one at its top, and the neutral one of a bare O vacancy. None under −4 was tried, and those over +4 only for some impurities and added protons. The defect's own images are removed by that model too, with static permittivities, and its cell is lined up with the clean stack at the far atoms. Each binding energy is calculated as a difference from the same line in a gas, and put on an absolute scale by the measured O 1s at 539.9 eV in H₂O (as given in Huang, J. Chem. Theory Comput., 20, 7990, 2024). A shift uses no measured value. The valence edge of amorphous HfO₂ is its bulk's, at the layer's middle in the clean stack, in each functional's own bands, and a crystal's includes spin–orbit coupling. Its distance from this cell's last filled level is our DFT code's, with r²SCAN's for PBEsol. A measurement from the Fermi level is higher by that level's height over the edge. Against measurements, this study's HSE06 values (r²SCAN's at metals) were off on average by 0.32 eV (28.4%) in 55 shifts of atoms at interfaces or defects (with the right sign in 50 of the 51 of 0.3 eV or more), 0.33 eV (12.1%) in 16 shifts between layers (with the right sign in 16 of the 16 of 0.3 eV or more) and 0.42 eV (42% of a typical shift of 1 eV) in 38 lines counted from another element's or from a metal's Fermi level. Our marks are 25% with nine right signs in ten for each of the first two groups, and 0.5 eV for the third. By those, the first misses. Without GeO₂'s values, whose miss led us to change Ge's PAW file, the first group was 0.29 eV (26.6%) off, and the first misses. 49 more measured values have no calculated one. A measured peak's assignment to a bonding is itself often inferred, and some were measured on another shell, as Ga's and Ge's 3d. Of the shifts in the first two groups, O's 12 were 0.50 eV (32.1%) off. As a test of the frozen core, HSE06's shifts between gas molecules were set against all-electron ΔSCF in PySCF: O 1s was, on average over 15 shifts, 0.02 eV (1%) off. Each value is one atom's, in one small model, and atoms of one bonding differ by a few tenths of an eV in a glass. The core is frozen but for the hole."], "members": [{"member": "interstitial H, 4.7 Å into the amorphous Al₂O₃ from interface 2: O112, 3.7 Å from the defect's centre, with bonds to three Al", "note": "Going by the potential at this atom in our DFT code's HSE06, a cell of twice the area would add -0.11 eV to its line.", "HSE06": -0.46, "r²SCAN": -0.45, "PBEsol": -0.43}, {"member": "interstitial H, 4.7 Å into the amorphous Al₂O₃ from interface 2: O115, 2.4 Å from the defect's centre, with bonds to three Al", "HSE06": 0.15, "r²SCAN": 0.14, "PBEsol": 0.15}, {"member": "interstitial H, 0.1 Å into the amorphous HfO₂ from interface 2: O174, 4.1 Å from the defect's centre, with bonds to three Al", "note": "With the defect in charge −1, 8 bonds beyond the defect's own atoms have formed or broken, so the changes include a rearrangement of the stack.", "HSE06": -0.19, "r²SCAN": -0.19, "PBEsol": -0.17}, {"member": "interstitial H, 0.1 Å into the amorphous HfO₂ from interface 2: O202, 5.2 Å from the defect's centre, with bonds to one Al and one Hf", "note": "With the defect in charge −1, 8 bonds beyond the defect's own atoms have formed or broken, so the changes include a rearrangement of the stack.", "HSE06": -1.01, "r²SCAN": -0.97, "PBEsol": -0.93}, {"member": "interstitial H, 0.1 Å into the amorphous HfO₂ from interface 2: O204, 2.4 Å from the defect's centre, with bonds to two Al and one Hf", "note": "With the defect in charge −1, 8 bonds beyond the defect's own atoms have formed or broken, so the changes include a rearrangement of the stack.", "HSE06": -0.66, "r²SCAN": -0.64}, {"member": "interstitial H, 0.1 Å into the amorphous HfO₂ from interface 2: O236, 2.6 Å from the defect's centre, with bonds to three Hf and one Al", "note": "With the defect in charge −1, 8 bonds beyond the defect's own atoms have formed or broken, so the changes include a rearrangement of the stack.", "HSE06": -0.25, "r²SCAN": -0.25, "PBEsol": -0.23}, {"member": "interstitial H, 0.2 Å into the amorphous HfO₂ from interface 2: O113, 2.4 Å from the defect's centre, with bonds to two Hf and one Al", "note": "With the defect in charge −1, 8 bonds beyond the defect's own atoms have formed or broken, so the changes include a rearrangement of the stack.", "HSE06": -0.27, "r²SCAN": -0.28, "PBEsol": -0.24}, {"member": "interstitial H, 0.2 Å into the amorphous HfO₂ from interface 2: O204, 2.4 Å from the defect's centre, with bonds to two Al and one Hf", "note": "With the defect in charge −1, 8 bonds beyond the defect's own atoms have formed or broken, so the changes include a rearrangement of the stack.", "HSE06": -0.66, "r²SCAN": -0.64}, {"member": "interstitial H, 2.3 Å into the amorphous HfO₂ from interface 2: O174, 7.6 Å from the defect's centre, with bonds to three Al"}, {"member": "interstitial H, 3.5 Å into the amorphous HfO₂ from interface 2: O219, 2.3 Å from the defect's centre, with bonds to four Hf", "note": "With the defect in charge −1, 4 bonds beyond the defect's own atoms have formed or broken, so the changes include a rearrangement of the stack.", "r²SCAN": 0.1, "PBEsol": 0.14}, {"member": "interstitial H, 3.5 Å into the amorphous HfO₂ from interface 2: O86, 4.5 Å from the defect's centre, with bonds to three Hf and one Al", "note": "With the defect in charge −1, 4 bonds beyond the defect's own atoms have formed or broken, so the changes include a rearrangement of the stack.", "HSE06": -0.16, "r²SCAN": -0.16, "PBEsol": -0.14}, {"member": "interstitial H, 4.2 Å into the amorphous HfO₂ from interface 2: O246, 2.8 Å from the defect's centre, with bonds to three Hf", "note": "With the defect in charge −1, 9 bonds beyond the defect's own atoms have formed or broken, so the changes include a rearrangement of the stack."}, {"member": "interstitial H, 4.2 Å into the amorphous HfO₂ from interface 2: O97, 3.8 Å from the defect's centre, with bonds to three Hf", "note": "With the defect in charge −1, 9 bonds beyond the defect's own atoms have formed or broken, so the changes include a rearrangement of the stack.", "HSE06": -0.01, "r²SCAN": -0.01, "PBEsol": -0.01}]}, {"quantity": "the change that the defect makes in an atom's Hf 4f binding energy, in eV, with the defect in charge +1", "methods_and_checks": ["XPS binding energies by ΔSCF in VASP 6.6.1, with plane waves to 420 eV and PAW potentials, in the screened hybrid HSE06, the meta-GGA r²SCAN and the GGA PBEsol, each self-consistent. A binding energy is the total energy with one core electron taken from one atom, less the ground state's, with the atoms held. The valence electrons relax about the hole. The hole is spherical and has no spin, and the other core electrons are frozen, so there are no multiplets, spin–orbit splittings, satellites or widths. The structures were relaxed beforehand in our DFT code's HSE06. The runs have the one k-point (¼, ¼, ¼). The electron leaves the cell, and the hole's periodic images are removed by this study's own solution of Komsa and Pasquarello's model, with the layers' calculated optical permittivities. That leaves a lone hole at its nearest interface, with the thick layer on each side going on for ever, and with any layer of under 8.5 Å between them as it is. No layer has free carriers. The defect has the lowest form that a search found near its site, from starts that were built by rule or proposed by learned potentials. It's named as it was built, and its bonds show what it became. Only a few of the added and near atoms have a hole. Most near ones were picked for a bond to an added atom or for the largest change of their potential in our DFT code, so they aren't typical. Each charge has the spin that a search for lower electronic states found in our DFT code, and keeps it with the hole. Of the charges that stayed at the defect, those given are up to three that HSE06 has lowest as the Fermi level crosses the gap of amorphous HfO₂, with the one at its top, and the neutral one of a bare O vacancy. None under −4 was tried, and those over +4 only for some impurities and added protons. The defect's own images are removed by that model too, with static permittivities, and its cell is lined up with the clean stack at the far atoms. Each binding energy is calculated as a difference from the same line in a gas. A shift uses no measured value. The valence edge of amorphous HfO₂ is its bulk's, at the layer's middle in the clean stack, in each functional's own bands, and a crystal's includes spin–orbit coupling. Its distance from this cell's last filled level is our DFT code's, with r²SCAN's for PBEsol. A measurement from the Fermi level is higher by that level's height over the edge. Against measurements, this study's HSE06 values (r²SCAN's at metals) were off on average by 0.32 eV (28.4%) in 55 shifts of atoms at interfaces or defects (with the right sign in 50 of the 51 of 0.3 eV or more), 0.33 eV (12.1%) in 16 shifts between layers (with the right sign in 16 of the 16 of 0.3 eV or more) and 0.42 eV (42% of a typical shift of 1 eV) in 38 lines counted from another element's or from a metal's Fermi level. Our marks are 25% with nine right signs in ten for each of the first two groups, and 0.5 eV for the third. By those, the first misses. Without GeO₂'s values, whose miss led us to change Ge's PAW file, the first group was 0.29 eV (26.6%) off, and the first misses. 49 more measured values have no calculated one. A measured peak's assignment to a bonding is itself often inferred, and some were measured on another shell, as Ga's and Ge's 3d. As a test of the frozen core, HSE06's shifts between gas molecules were set against all-electron ΔSCF in PySCF: Hf 4f was, on average over 3 shifts, 0.29 eV (21%) too large. Each value is one atom's, in one small model, and atoms of one bonding differ by a few tenths of an eV in a glass. The core is frozen but for the hole."], "members": [{"member": "interstitial H, 1.9 Å into the amorphous Al₂O₃ from interface 2: Hf34, 3.4 Å from the defect's centre, with bonds to seven O", "HSE06": 0.21, "r²SCAN": 0.21, "PBEsol": 0.2}, {"member": "interstitial H, 1.9 Å into the amorphous Al₂O₃ from interface 2: Hf30, 6.0 Å from the defect's centre, with bonds to five O", "HSE06": 0.14, "r²SCAN": 0.13}, {"member": "interstitial H, 0.6 Å into the amorphous HfO₂ from interface 2: Hf34, 2.9 Å from the defect's centre, with bonds to seven O", "note": "With the defect in charge +1, 5 bonds beyond the defect's own atoms have formed or broken, so the changes include a rearrangement of the stack.", "HSE06": 0.24, "r²SCAN": 0.23, "PBEsol": 0.23}, {"member": "interstitial H, 0.7 Å into the amorphous HfO₂ from interface 2: Hf34, 2.7 Å from the defect's centre, with bonds to seven O", "note": "With the defect in charge +1, 5 bonds beyond the defect's own atoms have formed or broken, so the changes include a rearrangement of the stack.", "HSE06": 0.28, "r²SCAN": 0.28, "PBEsol": 0.26}, {"member": "interstitial H, 1.9 Å into the amorphous HfO₂ from interface 2: Hf3, 2.7 Å from the defect's centre, with bonds to eight O", "note": "With the defect in charge +1, 7 bonds beyond the defect's own atoms have formed or broken, so the changes include a rearrangement of the stack.", "HSE06": 0.46, "r²SCAN": 0.44, "PBEsol": 0.41}, {"member": "interstitial H, 4.7 Å into the amorphous HfO₂ from interface 2: Hf26, 3.0 Å from the defect's centre, with bonds to six O", "HSE06": 0.16, "r²SCAN": 0.15, "PBEsol": 0.14}]}, {"quantity": "the change that the defect makes in an atom's Hf 4f binding energy, in eV, with the defect in charge −1", "methods_and_checks": ["XPS binding energies by ΔSCF in VASP 6.6.1, with plane waves to 420 eV and PAW potentials, in the screened hybrid HSE06, the meta-GGA r²SCAN and the GGA PBEsol, each self-consistent. A binding energy is the total energy with one core electron taken from one atom, less the ground state's, with the atoms held. The valence electrons relax about the hole. The hole is spherical and has no spin, and the other core electrons are frozen, so there are no multiplets, spin–orbit splittings, satellites or widths. The structures were relaxed beforehand in our DFT code's HSE06. The runs have the one k-point (¼, ¼, ¼). The electron leaves the cell, and the hole's periodic images are removed by this study's own solution of Komsa and Pasquarello's model, with the layers' calculated optical permittivities. That leaves a lone hole at its nearest interface, with the thick layer on each side going on for ever, and with any layer of under 8.5 Å between them as it is. No layer has free carriers. The defect has the lowest form that a search found near its site, from starts that were built by rule or proposed by learned potentials. It's named as it was built, and its bonds show what it became. Only a few of the added and near atoms have a hole. Most near ones were picked for a bond to an added atom or for the largest change of their potential in our DFT code, so they aren't typical. Each charge has the spin that a search for lower electronic states found in our DFT code, and keeps it with the hole. Of the charges that stayed at the defect, those given are up to three that HSE06 has lowest as the Fermi level crosses the gap of amorphous HfO₂, with the one at its top, and the neutral one of a bare O vacancy. None under −4 was tried, and those over +4 only for some impurities and added protons. The defect's own images are removed by that model too, with static permittivities, and its cell is lined up with the clean stack at the far atoms. Each binding energy is calculated as a difference from the same line in a gas. A shift uses no measured value. The valence edge of amorphous HfO₂ is its bulk's, at the layer's middle in the clean stack, in each functional's own bands, and a crystal's includes spin–orbit coupling. Its distance from this cell's last filled level is our DFT code's, with r²SCAN's for PBEsol. A measurement from the Fermi level is higher by that level's height over the edge. Against measurements, this study's HSE06 values (r²SCAN's at metals) were off on average by 0.32 eV (28.4%) in 55 shifts of atoms at interfaces or defects (with the right sign in 50 of the 51 of 0.3 eV or more), 0.33 eV (12.1%) in 16 shifts between layers (with the right sign in 16 of the 16 of 0.3 eV or more) and 0.42 eV (42% of a typical shift of 1 eV) in 38 lines counted from another element's or from a metal's Fermi level. Our marks are 25% with nine right signs in ten for each of the first two groups, and 0.5 eV for the third. By those, the first misses. Without GeO₂'s values, whose miss led us to change Ge's PAW file, the first group was 0.29 eV (26.6%) off, and the first misses. 49 more measured values have no calculated one. A measured peak's assignment to a bonding is itself often inferred, and some were measured on another shell, as Ga's and Ge's 3d. As a test of the frozen core, HSE06's shifts between gas molecules were set against all-electron ΔSCF in PySCF: Hf 4f was, on average over 3 shifts, 0.29 eV (21%) too large. Each value is one atom's, in one small model, and atoms of one bonding differ by a few tenths of an eV in a glass. The core is frozen but for the hole."], "members": [{"member": "interstitial H, 0.1 Å into the amorphous HfO₂ from interface 2: Hf34, bonded to the added H, with bonds to seven O and one H", "note": "With the defect in charge −1, 8 bonds beyond the defect's own atoms have formed or broken, so the changes include a rearrangement of the stack.", "HSE06": -0.74, "r²SCAN": -0.7, "PBEsol": -0.67}, {"member": "interstitial H, 0.2 Å into the amorphous HfO₂ from interface 2: Hf34, bonded to the added H, with bonds to seven O and one H", "note": "With the defect in charge −1, 8 bonds beyond the defect's own atoms have formed or broken, so the changes include a rearrangement of the stack.", "HSE06": -0.74, "r²SCAN": -0.7, "PBEsol": -0.67}, {"member": "interstitial H, 2.3 Å into the amorphous HfO₂ from interface 2: Hf30, bonded to the added H, with bonds to five O and one H"}, {"member": "interstitial H, 3.5 Å into the amorphous HfO₂ from interface 2: Hf3, bonded to the added H, with bonds to six O and one H", "note": "With the defect in charge −1, 4 bonds beyond the defect's own atoms have formed or broken, so the changes include a rearrangement of the stack.", "HSE06": -0.57, "r²SCAN": -0.53, "PBEsol": -0.49}, {"member": "interstitial H, 4.2 Å into the amorphous HfO₂ from interface 2: Hf26, bonded to the added H, with bonds to six O and one H", "note": "With the defect in charge −1, 9 bonds beyond the defect's own atoms have formed or broken, so the changes include a rearrangement of the stack.", "HSE06": -0.24, "r²SCAN": -0.23, "PBEsol": -0.23}]}]}